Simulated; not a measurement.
{"formula": "ZnSnP2", "space_group": "I-42d", "property": "the electronic and static permittivities, Born charges and optical vibrations at Γ", "method": {"name": "the dielectric response, starting from the crystal as relaxed in PBEsol", "program": "our DFT code", "run_in": "PBEsol", "as_run": ["Our DFT code calculated the response to a field and the vibrations at Γ by perturbation theory in PBEsol, for the relaxed crystal."], "by_quantity": ["birefringence: PBEsol, of the electrons alone, at long wavelengths; in size", "refractive index: PBEsol, of the electrons alone, at long wavelengths"], "in_general": "Perturbation theory gives the electronic permittivity and, except in most magnets, the Born charges. Where it can't take the ground state's functional, another stands in. Harmonic vibrations give the ions' part. Against measurements, r²SCAN's electronic permittivity was typically 5% off (HSE06's 2%), at worst 31% high or 66% low, and the top frequency 3%. Across 120 crystals, r²SCAN's static permittivity was typically 4% off below 20, and 21% above. Our DFT code gives the electrons' response and force constants. A repeat uses VASP. Our own scripts take slopes where runs give only forces or Berry phases, impose symmetry and sum rules, find the modes, and apply Gonze and Lee's formulas.", "caveats": ["In our tests r²SCAN's ε∞ was 7% above measurement in GaAs, but 29% in Cu₂O, whose band edge has d states."]}, "notes": ["Our DFT code calculated the response to a field and the vibrations at Γ by perturbation theory in PBEsol, for the relaxed crystal."], "caution": "Some of these results are doubtful; see the notes after them.", "values": {"electronic_permittivity": 12.54, "static_permittivity": 14.7, "refractive_index": 3.541, "birefringence": 0.005, "lowest_optical_vibration_at_Γ_in_cm⁻¹": 80, "highest_vibration_at_Γ_without_the_longitudinal_shift_in_cm⁻¹": 350, "highest_vibration_at_Γ_with_the_longitudinal_shift_in_cm⁻¹": 351}, "structure": {"cell": {"a": 5.621, "c": 11.281}, "sites": [["Zn", "4a", 0, 0, 0], ["Sn", "4b", 0, 0, 0.5], ["P", "8d", 0.2256, 0.25, 0.125]], "relaxed_in": "PBEsol", "starting_structure": "a calculated one from the Materials Project"}, "notes_on_the_results": {"notes": ["Electronic permittivity ε∞, with the ions held: 12.55 in the plane of a and b and 12.52 along c, with a mean of 12.54. Well below the gap and above the vibrations, the mean gives a refractive index of 3.541, and the birefringence is 0.005, with the lower index for a field along c. In PBEsol, whose gaps are usually too narrow, the least direct gap is only 0.80 eV, so the index and the figures that follow from it may be too large. In our tests r²SCAN's ε∞ was 7% above measurement in GaAs, but 29% in Cu₂O, whose band edge has d states.", "Born charges in e, as means over directions: Zn +1.65, Sn +2.53, P −2.09.", "Static permittivity, with the ions free and the cell held: 14.6 in the plane of a and b and 14.8 along c, with a mean of 14.7. Of the 2.15 that the ions add to the mean, 0.96 comes from the vibration at 315 cm⁻¹ (kinetic energy 76% P and 18% Zn), 0.72 from that at 317 cm⁻¹ (74% P, 16% Zn and 10% Sn) and 0.29 from that at 324 cm⁻¹ (81% P and 12% Sn). The polar vibrations' mean frequency, weighted by what each adds and taken over inverse squares, is 318 cm⁻¹. That leaves out those under 315 cm⁻¹, which together add only 0.09.", "Optical vibrations at Γ, without the longitudinal shift, in cm⁻¹: 80* (×2), 97*, 101, 111* (×2), 174* (×2), 201, 299, 301, 315* (×2), 317*, 324* (×2), 329* (×2), 330, 348, 350*. Those marked * are infrared-active. The lowest one's kinetic energy is 48% Sn, 34% Zn and 17% P, and the highest one's 88% P. With the field that a long polar wave brings, the highest frequency in any direction is 351 cm⁻¹."], "on_the_method": {"caveats": ["In PBEsol, whose gaps are usually too narrow, the least direct gap is only 0.80 eV, so the index and the figures that follow from it may be too large."]}}, "run_times": {"this_calculation": ["Our DFT code, PBEsol DFPT Γ-point phonons, permittivity and Born charges with their ground state (8 atoms, 200 k-points, 2,880-point non-uniform k-mesh for the field's response in a reduced basis): 5.3 min on 16 vCPUs (AMD EPYC)."]}}